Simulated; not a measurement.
{"formula": "K4CdZnGe2", "space_group": "C2/m", "property": "band gap", "method": {"name": "HSE06, without phonons or spin–orbit coupling, but for the values that name the coupling", "program": "dft", "known_error": "In our tests on 27 semiconductors to which it gave under 1 eV, HSE06 missed the measured gap by 0.2 eV on average."}, "notes": ["HSE06's band edges were sought on its k-mesh, at points where the ground state's bands lie at or near their edges, and where its own levels pointed to a narrower gap. So a place that symmetry doesn't fix is usually taken from those bands, and is only rough.", "Coordinates of k are in the reciprocal axes of the conventional cell."], "structure": {"cell": {"a": 7.998, "b": 10.484, "c": 6.16, "beta": 91.17}, "sites": [["K", "8j", 0.1403, 0.3301, 0.7487], ["Cd", "2a", 0, 0, 0], ["Zn", "2c", 0, 0, 0.5], ["Ge", "4i", 0.2463, 0, 0.734]], "relaxed_in": "r²SCAN", "starting_structure": "a calculated one from the Open Quantum Materials Database"}, "values": {"band_gap_eV": 0.53, "gap_type": "indirect", "valence_top_at": "zone-boundary point k = (0, 1, 0)", "conduction_bottom_at": "near k = (0.08, 0, −0.03)", "least_direct_gap_eV": 0.89, "least_direct_gap_at": "near k = (0.08, 0, −0.03)", "band_gap_with_spin_orbit_eV": 0.53}, "ground_state": {"method": "r²SCAN", "program": "dft", "energy_above_hull_meV_per_atom": 2, "band_gap_eV": 0.37, "magnetic_order": "none"}, "notes_on_the_results": {"notes": ["Spin–orbit coupling doesn't change the gap in r²SCAN on this structure, and so is taken not to change HSE06's."]}, "run_times": {"this_property": ["HSE06 single point with band energies (8 atoms, 64 k-points, bands at 3 k-points): 15 s on 16 vCPUs (AMD EPYC).", "r²SCAN+SOC single point with band energies (8 atoms, 64 k-points, with a search for the band edges over many further k-points): 13 s on 16 vCPUs (AMD EPYC).", "Together these used 7.5 vCPU-minutes.", "Of these, the runs added for a study of the band edges with spin–orbit coupling (methods run: r²SCAN+SOC) used 3.5 vCPU-minutes.", "A calculation may also rest on runs that weren't added for it."]}}